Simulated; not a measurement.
{"formula": "Cu(BF4)2", "space_group": "C2/m", "property": "electric field gradients and quadrupole couplings", "method": {"name": "r²SCAN+U+rVV10 (U = 3 eV on Cu)", "program": "dft", "known_error": "In our tests on 74 crystals, none a known magnet or with a U, 83 quadrupole couplings lay typically 10% from the measured ones, but small ones can be far off, and in four salts with nearly degenerate d orbitals Fe's Mössbauer splittings were mostly 1.6 to 3 times too large."}, "notes": ["The gradients are for atoms at rest. Vzz is the tensor's principal value of largest size. A coupling is the size of eQVzz/h, for the isotope's tabulated quadrupole moment Q (Stone, IAEA, INDC(NDS)-0833, 2021). A site's number counts its element's sites in the structure's order.", "The gradients are those of the magnetic state, whose order, uneven filling of the orbitals or slight distortion can give a site a gradient or an asymmetry that the structure's symmetry forbids. Where it makes a site's atoms differ, the largest is given. An NQR line leaves out the hyperfine field of that order, which would split it.", "The remaining notes are on the crystal's structure and ground state.", "In our tests on five chlorides and bromides, the gap in r²SCAN with a U was up to 1.5 eV too narrow. We have tested no fluoride, whose gap may be several eV too narrow.", "r²SCAN+U+rVV10 can choose the wrong magnetic order, or give one to a crystal that really has none."], "caution": "Some of these results are doubtful; see the notes after them.", "values": {"sites": {"Cu": {"Vzz_1e21_V_per_m2": -27.2, "asymmetry": 0.31, "Vzz_axis": "at 90° to its shortest bond (to F)", "isotope": "63Cu", "quadrupole_coupling_size_MHz": 145, "highest_NQR_line_MHz": 73.6}, "B": {"Vzz_1e21_V_per_m2": -0.89, "asymmetry": 0.72, "isotope": "11B", "quadrupole_coupling_size_MHz": 0.875, "highest_NQR_line_MHz": 0.473}, "F1": {"Vzz_1e21_V_per_m2": 16.5, "asymmetry": 0.04}, "F2": {"Vzz_1e21_V_per_m2": 14.8, "asymmetry": 0.15}, "F3": {"Vzz_1e21_V_per_m2": 11.9, "asymmetry": 0.96}}}, "structure": {"cell": {"a": 9.059, "b": 5.769, "c": 4.824, "beta": 97.07}, "sites": [["Cu", "2a", 0, 0, 0], ["B", "4i", 0.2004, 0, 0.6726], ["F", "4i", 0.1615, 0, 0.3863], ["F", "4i", 0.3475, 0, 0.7492], ["F", "8j", 0.1262, 0.1927, 0.7941]], "relaxed_in": "r²SCAN+U+rVV10 (U = 3 eV on Cu)", "starting_structure": "a calculated one from the Alexandria database"}, "ground_state": {"method": "r²SCAN+U+rVV10", "program": "dft", "energy_above_hull_meV_per_atom": 42, "magnetic_order": "ferromagnetic", "kind_of_order_is_decided_in_this_method": false}, "notes_on_the_results": {"notes": ["By Löwdin's projections, Cu's d orbitals hold 9.15 electrons, and dxy + dx²−y² − (dxz + dyz)/2 − dz² is −0.79, with z along the axis of Vzz. These counts move charge from anions to cations, so they compare only between sites with like neighbours, and to about 0.03 electron. A positive imbalance makes Vzz more positive, but uneven p orbitals, which aren't counted, often outweigh it.", "Where the asymmetry is near 1, Vzz's sign and axis say little.", "The remaining notes are on the crystal's structure and ground state.", "The crystal's relaxation moved far from the starting structure.", "The magnetic order is undecided, since the lowest states are too close to rank with confidence.", "The electrons with a U may settle in several states, and this is the lowest that a search found in this cell."]}, "run_times": {"this_property": ["r²SCAN+U+rVV10 single point with electric field gradients (11 atoms, 320 k-points, spin-polarised): 25 s on 16 vCPUs (AMD EPYC).", "r²SCAN+U+rVV10 single point (11 atoms, 320 k-points, spin-polarised): 25 s on 16 vCPUs (AMD EPYC).", "Together these used 13 vCPU-minutes."]}}